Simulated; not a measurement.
{"what": "The least recoil energy that knocks SiCl off a surface, as in sputtering and in the ion step of plasma atomic layer etching", "surface": "Si₀.₅Ge₀.₅(100)-(2×1), with one Cl on each dimer atom", "kick": "It's given to the group SiCl, led by its Si, along the outward normal. All its atoms get the same velocity, whereas a real collision usually hits one. Of a recoil of the Si alone, only 44% would be the motion of the group as a whole, so its threshold could be quite different.", "series": "Other records change the material, its ending, the modifier, its coverage, the kicked atoms or the angle.", "method": "Born–Oppenheimer molecular dynamics in plane-wave PAW DFT, with r²SCAN in VASP, a cutoff of 400 eV and no dipole correction. It has a shifted 2×2 mesh, Gaussian smearing of 0.08 eV, whose free energy it follows, and the PAW files Cl, Ge, H and Si.", "search": "The kicked atoms are given one common velocity, and the rest start still, at 0 K. Velocity Verlet moves them on VASP's forces, with no thermostat and a time step that keeps each move under about 0.1 Å. As bonds stretch, the electrons are solved again from spin-polarised starts, and a lower state is taken. A trial near the threshold then goes back to about where that state became the lower. The energy that it still gains is added to the outward motion of the kicked atoms and their ligands. A trial ends once the leading atom has turned back, or has come clear, with whatever it carries, by 2.5 Å more than the covalent radii's sum and at least 4 Å, or by 0.8 Å less once it's over the whole slab and pulled by under 0.2 eV/Å. One that does neither in 1.6 ps or 700 steps, or that nears the slab's next image, counts as not leaving. One that is clear counts as leaving if it has energy to spare. That is its kinetic energy along the normal, less the binding that remains and the numerical drift of the total energy, of which a hot molecule, or one with atoms that weren't kicked, is charged only its rise's share. The binding comes from the slab and the fragment calculated apart, each neutral and as it stands. Kicks are tried until one that takes it off and one that doesn't lie within 6%. That assumes that a stronger kick never does less, which can fail where the atom runs into others or can take them with it. Where that seemed likely, a weaker kick was tried too.", "limits": "This is one site and one direction, and counts only the first flight. What leaves is taken to be neutral, and the electrons stay in their lowest state that was found. Their total spin is free to change, which a real flight may be too quick for, and would then cost more. There are no vibrations, which would spread the threshold, and no spin–orbit coupling, which would lower it for a heavy open-shell atom. It isn't the ion energy at which sputtering begins, since an ion passes on only part of its energy, and that has to be turned outwards.", "check_against_measurements": "Three thresholds in r²SCAN were checked against electron-beam damage. A threshold's largest part is the energy to free an atom, which was checked by 24 elements' cohesive energies, without zero-point or spin–orbit terms. In r²SCAN those are a mean of 0.36 eV (6%) off, and the differences between elements 0.51 eV (25%), of which 94% have the right sign. The three thresholds meet the marks that were set beforehand, and those differences miss theirs, of 20%. Neither check has a surface of this sort, so it's unchecked.", "slab": "Cl₈Ge₂₈H₁₆Si₂₈, over 122 Å². The slab was cut from the bulk crystal, with 7 atomic layers and an H-capped back. The lowest 2 layers and their H are held. The alloy is one random arrangement, with each layer half Ge and every dimer Si–Ge, whereas Ge gathers at a real face. Its lattice is r²SCAN+rVV10's, from our DFT code. Its free atoms were relaxed in r²SCAN in VASP, to a largest force of 0.04 eV/Å.", "threshold_in_r²SCAN": {"eV": 7.35, "between_eV": [7.289, 7.69], "found": "where the spare energy vanishes, by interpolation", "the_Si_leaves_just_above_it_as": "SiCl", "ratio_to_the_frozen_removal_energy": 1.31}, "the_kicked_atoms": {"about": "In r²SCAN, before the kick. Bonds are judged by distance, up to 1.25 times the covalent radii's sum, but none is counted between a compound's cations, and only one for an H on a non-metal. Bader's charges scatter by about 0.1 e between like atoms, and divide a bond between the host's own atoms unreliably.", "kicked_mass_Da": 63.5, "depth_of_the_Si_under_the_highest_atom_Å": 2.03, "bonds_to_the_rest_Å": {"Si–Ge": [2.38, 2.39, 2.46]}, "bonds_within_the_group_Å": {"Si–Cl": [2.04]}, "Bader_charges_e": {"the_kicked_Si": 1.02, "the_whole_group": 0.29, "mean_of_the_atoms_that_hold_it": {"Ge": -0.06}}, "the_slab's_gap_on_these_k_points_eV": 1.51}, "frozen_removal_energy": {"about": "The energy to take the kicked atoms far away with every atom frozen, theirs and the slab's, as single points on the r²SCAN structure. The slab and the free atoms are each neutral, and each the lowest that a few starting spins led to. The other methods start from r²SCAN's electronic states, and only rVV10 has long-range dispersion. Nothing relaxes, so it's more than a desorption energy.", "eV": {"r²SCAN": 5.61, "r²SCAN+rVV10": 5.88, "PBEsol": 5.48, "RPBE": 4.58, "HSE06": 5.65}, "the_methods": "agree that it costs energy", "spread_eV": 1.29, "spread_%_of_r²SCAN's": 23.0, "moments_in_r²SCAN_μB": {"free SiCl": 1, "the slab that is left": 1.0}}, "trials_in_r²SCAN": [{"kick_eV": 7.289, "outcome": "SiCl comes clear, but would fall back", "after_fs": 251, "steps_calculated": 85, "highest_rise_of_the_group's_centre_Å": 4.7, "kinetic_energy_along_the_normal_eV": 0.23, "binding_that_remains_eV": 0.24, "spare_eV": -0.09, "gained_by_changes_of_spin_state_eV": 0.03, "drift_of_the_total_energy_%_of_the_kick": 1.0}, {"kick_eV": 7.69, "outcome": "SiCl leaves", "after_fs": 180, "steps_calculated": 70, "highest_rise_of_the_group's_centre_Å": 4.52, "kinetic_energy_along_the_normal_eV": 0.87, "binding_that_remains_eV": 0.3, "spare_eV": 0.46, "gained_by_changes_of_spin_state_eV": 0.03, "drift_of_the_total_energy_%_of_the_kick": 1.4}, {"kick_eV": 8.155, "outcome": "SiCl leaves", "after_fs": 158, "steps_calculated": 62, "highest_rise_of_the_group's_centre_Å": 4.52, "kinetic_energy_along_the_normal_eV": 1.39, "binding_that_remains_eV": 0.43, "spare_eV": 0.89, "gained_by_changes_of_spin_state_eV": 0.08, "drift_of_the_total_energy_%_of_the_kick": 0.8}], "the_slowest_flight_that_left": {"about": "In r²SCAN, after the kick of 7.69 eV. The rise, the kinetic energy and the pull are along the normal, for the centre of mass of the kicked atoms with any ligands that hung on them, less any that have broken away. Their moment is that within the PAW spheres, which hold only part of it.", "columns": ["fs", "rise_Å", "kinetic_energy_eV", "the_cell's_potential_energy_eV", "pull_back_eV_per_Å", "moment_μB"], "rows": [[12.38, 0.58, 6.56, 1.1, 3.45, 0.0], [24.25, 1.07, 4.62, 2.81, 4.25, 0.0], [37.85, 1.53, 3.06, 4.15, 2.28, 0.21], [54.86, 2.0, 2.27, 4.8, 0.99, 0.11], [74.87, 2.5, 1.85, 4.77, 0.76, 0.09], [98.87, 3.04, 1.47, 5.14, 0.66, 0.13], [125.2, 3.57, 1.18, 5.82, 0.45, 0.2], [150.55, 4.03, 1.0, 5.92, 0.33, 0.19], [179.85, 4.52, 0.87, 6.13, 0.19, 0.25]], "hardest_pull_eV_per_Å": 4.25, "at_a_rise_of_Å": 1.07, "as_SiCl_comes_clear": {"angle_from_the_normal_deg": 15, "kinetic_energy_of_its_sideways_motion_eV": 0.06, "kinetic_energy_of_its_rotation_and_vibration_eV": 0.21, "kinetic_energy_of_the_slab_eV": 0.53, "largest_move_of_an_atom_of_the_slab_Å": 0.86}}, "tests_of_the_method": {"The frozen removal energy in r²SCAN on a Γ-centred 3×3 mesh": {"eV": 5.61, "difference_eV": 0.0, "difference_%": -0.1}}, "structure": {"about": "In Å, with atoms counted from 0.", "cell": [[11.067, 0.0, 0.0], [0.0, 11.067, 0.0], [0.0, 0.0, 25.2]], "symbols": ["Si", "Si", "Ge", "Si", "Ge", "Si", "Ge", "Ge", "Ge", "Si", "Ge", "Si", "Si", "Si", "Ge", "Ge", "Si", "Ge", "Ge", "Si", "Ge", "Si", "Si", "Ge", "Si", "Ge", "Si", "Ge", "Si", "Ge", "Ge", "Si", "Ge", "Si", "Si", "Ge", "Si", "Ge", "Ge", "Si", "Ge", "Si", "Si", "Ge", "Ge", "Ge", "Si", "Si", "Si", "Ge", "Si", "Ge", "Si", "Ge", "Si", "Ge", "H", "H", "H", "H", "H", "H", "H", "H", "H", "H", "H", "H", "H", "H", "H", "H", "Cl", "Cl", "Cl", "Cl", "Cl", "Cl", "Cl", "Cl"], "positions": [[8.3, 5.533, 2.954], [0.0, 8.3, 2.954], [8.3, 0.0, 2.954], [0.0, 2.767, 2.954], [2.767, 5.533, 2.954], [5.533, 8.3, 2.954], [2.767, 0.0, 2.954], [5.533, 2.767, 2.954], [9.683, 4.15, 4.337], [1.383, 6.917, 4.337], [9.683, 9.683, 4.337], [1.383, 1.383, 4.337], [4.15, 4.15, 4.337], [6.917, 6.917, 4.337], [4.15, 9.683, 4.337], [6.917, 1.383, 4.337], [0.048, 5.514, 5.697], [2.753, 8.28, 5.735], [0.002, 0.044, 5.757], [2.724, 2.806, 5.667], [5.536, 5.533, 5.717], [8.258, 8.3, 5.681], [5.546, 11.048, 5.709], [8.331, 2.743, 5.78], [1.365, 4.125, 7.12], [4.163, 6.923, 7.209], [1.401, 9.703, 7.06], [4.114, 1.383, 6.987], [6.938, 4.165, 7.062], [9.659, 6.897, 6.987], [6.904, 9.665, 7.156], [9.715, 1.402, 7.216], [2.729, 5.492, 8.589], [5.537, 8.306, 8.631], [2.768, 11.055, 8.376], [5.537, 2.774, 8.367], [8.278, 5.54, 8.375], [11.054, 8.321, 8.365], [8.338, 11.06, 8.613], [0.035, 2.765, 8.564], [4.219, 4.099, 9.932], [6.969, 6.846, 9.847], [4.104, 9.768, 9.846], [6.834, 1.415, 9.926], [9.654, 4.227, 9.862], [1.295, 6.963, 9.918], [9.774, 9.629, 9.896], [1.434, 1.296, 9.824], [6.038, 5.096, 11.123], [8.815, 7.779, 11.086], [5.014, 0.444, 11.127], [7.759, 3.326, 11.128], [10.549, 6.035, 11.148], [2.246, 8.88, 11.09], [0.48, 10.609, 11.078], [3.271, 2.182, 11.109], [7.489, 4.716, 2.039], [9.122, 6.337, 2.039], [0.82, 9.111, 2.042], [10.248, 7.492, 2.04], [7.464, 10.232, 2.009], [9.13, 0.837, 2.006], [10.255, 1.961, 2.027], [0.814, 3.578, 2.035], [3.593, 6.368, 2.0], [1.926, 4.693, 2.019], [6.348, 9.117, 2.04], [4.722, 7.494, 2.027], [1.931, 10.231, 2.012], [3.596, 0.844, 2.008], [6.37, 3.603, 2.013], [4.704, 1.918, 2.013], [5.554, 5.623, 13.038], [8.259, 8.315, 13.113], [5.497, 11.002, 13.046], [8.271, 2.845, 13.179], [11.012, 5.539, 13.074], [2.754, 8.396, 13.142], [11.05, 0.068, 12.993], [2.718, 2.684, 13.144]], "held_atoms": [0, 1, 2, 3, 4, 5, 6, 7, 8, 9, 10, 11, 12, 13, 14, 15, 56, 57, 58, 59, 60, 61, 62, 63, 64, 65, 66, 67, 68, 69, 70, 71], "kicked_atoms": [52, 76], "direction_of_the_kick": [0, 0, 1], "moves_of_over_0.2_Å_by_the_end_of_the_trial_at_7.69_eV": {"Si 36": [0.13, 0.06, 0.22], "Ge 37": [-0.02, -0.16, 0.22], "Si 41": [0.15, 0.1, 0.23], "Si 42": [-0.07, -0.13, 0.14], "Ge 44": [0.45, 0.34, 0.18], "Ge 45": [-0.4, -0.48, 0.27], "Si 46": [-0.08, -0.18, 0.21], "Ge 49": [0.05, -0.01, 0.64], "Ge 51": [0.23, 0.18, 0.13], "Si 52": [0.48, -0.36, 4.54], "Ge 53": [-0.23, -0.24, 0.12], "Cl 73": [-0.59, 0.63, 0.09], "Cl 74": [-0.16, 0.14, 0.1], "Cl 75": [-0.04, 0.11, 0.19], "Cl 76": [-0.89, 0.98, 4.5]}}, "run_times": ["r²SCAN relaxation in VASP (80 atoms): 343 s on 32 vCPUs (AMD EPYC).", "single point in VASP (r²SCAN), 7 runs (78 to 80 atoms): 155 to 1,063 s each on 32 vCPUs (AMD EPYC, Intel Xeon).", "single points of a free atom or molecule in VASP, in several spin states (r²SCAN), 4 runs (2 atoms): 38 to 70 s each on 16 vCPUs (AMD EPYC, Intel Xeon).", "a leg of a r²SCAN trajectory in VASP, 7 runs (80 atoms): 3,076 to 4,868 s each on 32 vCPUs (AMD EPYC, Intel Xeon).", "single points in VASP (r²SCAN, r²SCAN+rVV10, PBEsol, RPBE), 2 runs (78 to 80 atoms): 172 to 465 s each on 32 vCPUs (AMD EPYC).", "single points of a free atom or molecule in VASP, in several spin states (r²SCAN, r²SCAN+rVV10, PBEsol, RPBE) (2 atoms): 86 s on 16 vCPUs (AMD EPYC).", "r²SCAN single point in VASP, with Bader's charges by critic2 (80 atoms): 169 s on 32 vCPUs (AMD EPYC).", "single points in VASP (r²SCAN, HSE06), 2 runs (78 to 80 atoms): 999 to 2,635 s each on 32 vCPUs (AMD EPYC).", "single points of a free atom or molecule in VASP, in several spin states (r²SCAN, HSE06) (2 atoms): 88 s on 16 vCPUs (AMD EPYC)."]}